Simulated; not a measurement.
{"formula": "MnWO4", "space_group": "C2/c", "property": "a calculation that gave no result", "of": {"calculation": "magnetocrystalline anisotropy", "settings": {"functional": "r2SCAN", "self-consistent": false}}, "method": {"name": "magnetocrystalline anisotropy, for the crystal as relaxed in r²SCAN+U (U = 1.7 eV on Mn and 3 eV on W)", "program": "dft"}, "notes": ["The remaining notes are on the crystal's structure and ground state.", "In our tests on oxides of divalent Mn or Ni, the gap in r²SCAN with a U was mostly too narrow, by up to 1.8 eV.", "r²SCAN+U can choose the wrong magnetic order, or give one to a crystal that really has none."], "caution": "The crystal's structure or ground state is in some doubt; see the notes after the results.", "structure": {"cell": {"a": 11, "b": 5.729, "c": 4.93, "beta": 113.23}, "sites": [["Mn", "4c", 0.25, 0.25, 0], ["W", "4e", 0, 0.1915, 0.25], ["O", "8f", 0.1017, 0.0973, 0.6478], ["O", "8f", 0.1228, 0.3764, 0.2141]], "relaxed_in": "r²SCAN+U (U = 1.7 eV on Mn and 3 eV on W)", "starting_structure": "a calculated one from the Open Quantum Materials Database"}, "ground_state": {"method": "r²SCAN+U", "program": "dft", "energy_above_hull_meV_per_atom": 66, "magnetic_order": "antiferromagnetic"}, "notes_on_the_results": {"notes": ["The anisotropy is not settled, since spin–orbit coupling cants the spins or mixes the levels too strongly for second variation to hold. Second variation gives K = 6.19 MJ/m³, which isn't given as a value. Spin–orbit coupling is added to the collinear state by second variation. In r²SCAN the spin moments within atomic spheres are Mn ±4.08 μB. This calculation leaves out the U, so its moments and gap differ from the ground state's. Without spin–orbit coupling, and on a rough k-mesh, the gap is about 2.0 eV. The finest k-mesh has 320 points, with 159 empty bands and a smearing of 0.05 eV.", "The remaining notes are on the crystal's structure and ground state.", "The crystal lies 66 meV per atom above another structure of this formula, a measured one (COD 9013908) in space group P2/c."]}, "run_times": {"this_calculation": ["r²SCAN single point with force-theorem magnetic anisotropy, 2 runs (24 atoms, 40 k-points, spin-polarised): 61 s and 3.1 min (320-point k-mesh for the non-self-consistent bands) on 16 vCPUs (AMD EPYC).", "pymatgen, Ewald sums of magnetic dipoles: 1 s on 4 vCPUs (AMD EPYC).", "Together these used 66 vCPU-minutes."]}}